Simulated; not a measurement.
{"formula": "CaRh6Bi4", "space_group": "P-6m2", "property": "electric field gradients and quadrupole couplings", "method": {"name": "r²SCAN", "program": "dft", "known_error": "In our tests on 74 crystals, 83 quadrupole couplings of various elements lay typically 10% from the measured ones, and within 25% four times in five, though small ones can be far off."}, "notes": ["The gradients are for atoms at rest. Vzz is the tensor's principal value of largest size. A coupling is the size of eQVzz/h, for the isotope's tabulated quadrupole moment Q (Stone, IAEA, INDC(NDS)-0833, 2021, and for Bi arXiv:2503.19488). A site's number counts its element's sites in the structure's order. The gradients are calculated with harder PAW data than usual, which can change the gradients at elements other than Bi by about a tenth.", "Spin–orbit coupling is left out, which can move the gradients at and beside Bi. In our tests it moved some heavy elements' by next to nothing, and Bi's in Bi₂Se₃ by over half."], "caution": "Some of these results are doubtful; see the notes after them.", "values": {"sites": {"Ca": {"Vzz_1e21_V_per_m2": -0.67, "asymmetry": 0.0, "isotope": "43Ca", "quadrupole_coupling_size_MHz": 0.656, "highest_NQR_line_MHz": 0.141}, "Rh1": {"Vzz_1e21_V_per_m2": -1.54, "asymmetry": 0.24}, "Rh2": {"Vzz_1e21_V_per_m2": 2.23, "asymmetry": 0.48}, "Bi1": {"Vzz_1e21_V_per_m2": -12.5, "asymmetry": 0.0, "Vzz_axis": "along c", "isotope": "209Bi", "quadrupole_coupling_size_MHz": 128, "highest_NQR_line_MHz": 21.3}, "Bi2": {"Vzz_1e21_V_per_m2": -26.5, "asymmetry": 0.85, "Vzz_axis": "at right angles to c", "isotope": "209Bi", "quadrupole_coupling_size_MHz": 270, "highest_NQR_line_MHz": 42.3}}}, "structure": {"cell": {"a": 7.806, "c": 4.098}, "sites": [["Ca", "1a", 0, 0, 0], ["Rh", "3j", 0.5373, 0.4627, 0], ["Rh", "3k", 0.2028, 0.7972, 0.5], ["Bi", "1c", "1/3", "2/3", 0], ["Bi", "3k", 0.8122, 0.1878, 0.5]], "relaxed_in": "r²SCAN", "starting_structure": "a calculated one from the Alexandria database"}, "ground_state": {"method": "r²SCAN", "program": "dft", "energy_above_hull_meV_per_atom": 79, "magnetic_order": "none"}, "notes_on_the_results": {"notes": ["By Löwdin's projections, Bi1's p orbital along the axis of Vzz holds 1.08 electrons, and the two across it 1.06 each on average; Bi2's p orbital along the axis of Vzz holds 1.13 electrons, and the two across it 1.08 each on average. These counts move charge from anions to cations, so they compare only between sites with like neighbours, and to about 0.03 electron. In our tests an imbalance of under 0.2 electron followed the gradient poorly.", "At Ca, Rh1 and Rh2, a coarser mesh of k-points may change the gradient by up to a quarter, or by 0.04 × 10²¹ V/m² where it is small.", "Where the asymmetry is near 1, Vzz's sign and axis say little."]}, "run_times": {"this_property": ["r²SCAN single point with electric field gradients, 2 runs (11 atoms, 800 eV cutoff): 1.7 min (588 k-points) and 4.6 min (1,024 k-points) on 4 vCPUs (Intel Xeon).", "r²SCAN single point (11 atoms, 588 k-points): 86 s on 4 vCPUs (Intel Xeon).", "Together these used 31 vCPU-minutes."]}}